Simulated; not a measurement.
{"step": "HfCpCl* → Hf(Cp)* + Cl*", "abbreviations": {"Cp": "cyclopentadienyl, C5H5"}, "face": "HfSi(210)", "about": "Part of a network of reactions for the thermal atomic layer deposition of HfSi on itself. The slab was cut from the crystal at rev-vdW-DF2's lattice (a = 6.878, b = 3.778, c = 5.234 Å), and is 6.0 Å thick, with its lowest 42% of atoms held and Si outermost. In rev-vdW-DF2 it had the lowest surface energy of 39 endings of 9 low-index faces that aren't polar, each in its smallest cell, at chemical potentials midway between those of the film's equilibria with its two neighbouring solids. In rev-vdW-DF2's tests of this slab with Cl, CO and an adatom, a finer k-mesh than the energies' moved an energy of adsorption by up to 0.004 eV (0.2%), a wider cell (where the site was the same) by 0.009 eV (0.5%), and more held layers by 0.07 eV (4.1%), where the percentages are of those energies' mean size.", "method": "Plane-wave PAW DFT in our DFT code. rev-vdW-DF2 made the structures and vibrations, from starts that learned potentials proposed, and r²SCAN+rVV10, optB88-vdW and RPBE are single points on those structures. optB88-vdW is close kin to rev-vdW-DF2, so their agreement shows little, and RPBE has no dispersion, so it binds large fragments too weakly. A star marks what is adsorbed. Each fragment is alone in its cell on a clean face, where a film that grows is crowded and rough. Energies are electronic, with no zero-point energy unless they say so. The slab is Hf24Si24, with its lowest 20 atoms held, in a cell of 1.07 nm² by 25 Å, with a dipole correction. Its k-mesh is 2×2 shifted for structures and 3×3 for energies, which are extrapolated from a Gaussian smearing of 0.2 eV. Each energy had a search for lower electronic states. rev-vdW-DF2's also tested for a magnet, and the other methods have spin only where it found one. Wavenumbers are with the slab held still, so by the reduced mass the stretch of a bond to one of its atoms is too low, by up to about half where that atom is much the lighter. Reactants and products are each at their lowest found, and apart, from runs that aren't among those timed here. Atoms count as bonded within 1.22 times the sum of their covalent radii plus 0.1 Å, and hollows of different stacking aren't told apart.", "search": "The learned potential PET-MAD began 18 scans and 40 guesses with the bonds half made, and refined the lowest, which it also tried at 24 other places. Another learned potential climbed from 32 copies of the lowest tops. DFT tried 4 of the lowest paths, and a lower one may exist. Moves between sites and conformers are taken to be faster than the step. One calculator jumped between all these structures, which is the likely cause of any warning on its trajectory's energy.", "known_errors": ["Against 15 barriers of small molecules on Ru, Rh, Ir and NiAl, derived from measurements (three are those of functionals that match molecular beams, one of them RPBE), the mean absolute error was 0.41 eV (46% of the mean size) in rev-vdW-DF2, 0.50 (55%) in r²SCAN+rVV10, 0.35 (39%) in optB88-vdW and 0.16 (18%) in RPBE. On average rev-vdW-DF2 put the 7 from the gas 0.56 eV (77%) too low, the 5 splittings on the surface 0.29 eV (31%) too low and the 3 recombinations 0.28 eV (22%) too high. In rev-vdW-DF2, 29 differences between them of over 0.2 eV (0.87 on average) were 58% off, and 86% had the right sign. So rev-vdW-DF2 missed our pass mark (0.2 eV and 25%, with differences under 50% off and 85% right in sign). RPBE met it. Trends between faces are barely tested. No measured case had a halogen, a precursor or a large ligand, or was on Mo or a silicide.", "In all 26 whole reactions that were checked against tabulated enthalpies (of metal halides, carbonyls and RuO₄), all four methods put the way from the gaseous precursor to the film too far uphill, by a mean 1.6 to 1.9 eV a molecule (47% to 57% of the mean size). Their spread doesn't show this error, and how it's shared among the steps is unknown.", "A random 162 steps were searched again on PET-MAD alone, about three times as hard and from another seed. In rev-vdW-DF2 its top was over 0.1 eV lower (about 14% of a typical barrier) in 24, and that much higher in 11. Only 10 of the lower ones were converged saddles that lead to the products, and those were at most 0.5 eV lower.", "As a test of the program alone, VASP made r²SCAN+rVV10 single points on the same structures for 1099 steps of smaller fragments without spin. Its barriers differed from our DFT code's by a mean 0.004 eV (0.6% of their mean size), and by at most 0.03."], "outcome": "The top is a saddle that was converged on DFT's forces, with a negative curvature along its mode. DFT relaxations from its two sides gave the structures before and after it. Those could stop at 0.05 eV/Å, so either may be a shelf and no true minimum.", "top_above_the_reactants_eV": {"rev-vdW-DF2": 1.25, "r²SCAN+rVV10": 1.39, "optB88-vdW": 1.23, "RPBE": 1.1, "range": "0.29 eV, 23% of their mean size (0.16 eV without RPBE)"}, "reaction_energy_eV": {"rev-vdW-DF2": 0.94, "r²SCAN+rVV10": 1.08, "optB88-vdW": 0.91, "RPBE": 0.8, "range": "0.28 eV, 30% of their mean size (0.17 eV without RPBE)", "signs": "agree"}, "rates": {"about": "By transition-state theory, at kT/h over the highest in free energy of the top and the two sides, with no tunnelling, diffusion or count of equivalent paths. Where two fragments meet, a constant is per site, and is to be multiplied by both coverages. The adsorbate's atoms vibrate harmonically on a rigid slab, with imaginary modes and those under 50 cm⁻¹ raised to that, which understates the entropy of what is loosely bound.", "°C": [200, 300, 400], "forward": {"rev-vdW-DF2_zero_point_change_to_the_top_eV": -0.01, "rev-vdW-DF2_prefactor_over_the_top_at_300_°C_per_s": "1.8e+13", "log10_rate_constant_per_s": {"rev-vdW-DF2": [0.0, 2.3, 4.0], "r²SCAN+rVV10": [-1.5, 1.1, 2.9], "optB88-vdW": [0.2, 2.5, 4.2], "RPBE": [1.5, 3.6, 5.1], "range": [3.0, 2.5, 2.2], "range_without_RPBE": [1.7, 1.4, 1.3]}}, "backward": {"rev-vdW-DF2_zero_point_change_to_the_top_eV": 0.01, "rev-vdW-DF2_prefactor_over_the_top_at_300_°C_per_s": "4.6e+12", "log10_rate_constant_per_s": {"rev-vdW-DF2": [9.3, 9.9, 10.3], "r²SCAN+rVV10": [9.3, 9.9, 10.3], "optB88-vdW": [9.3, 9.9, 10.3], "RPBE": [9.3, 9.9, 10.3], "range": [0.0, 0.0, 0.0], "range_without_RPBE": [0.0, 0.0, 0.0]}}}, "in_rev-vdW-DF2": {"apart": {"HfCpCl*": "Hf to 4 Hf and 2 Si; C to 1 Hf; Cl to 1 Hf", "Hf(Cp)*": "Hf to 4 Hf and 2 Si; C to 1 Hf", "Cl*": "Cl to 1 Hf"}, "along_the_path": {"before": {"eV_against_the_top_on_the_structures_mesh": -0.77, "parting_Hf1–Cl12_Å": 2.44, "bonded": "Hf to 3 Hf and 2 Si; Cl to 1 Hf"}, "top": {"eV_against_the_top_on_the_structures_mesh": 0.0, "parting_Hf1–Cl12_Å": 3.47, "bonded": "Hf to 4 Hf and 2 Si; Cl to 2 Hf"}, "after": {"eV_against_the_top_on_the_structures_mesh": -0.56, "parting_Hf1–Cl12_Å": 4.9, "bonded": "Hf to 4 Hf and 2 Si; C to 1 Hf; Cl to 1 Hf"}}, "at_the_top": {"bonds_to_the_slab_Å": {"Hf1–Si(s)": [2.56, 2.76], "Hf1–Hf(s)": [3.2, 3.3, 3.49, 3.51], "Cl12–Hf(s)": [2.71, 2.78]}, "own_bonds_Å": {"Hf1–C2": 2.51, "Hf1–C4": 2.48, "C2–C4": 1.42, "Hf1–C6": 2.47, "C4–C6": 1.43, "Hf1–C8": 2.5, "C6–C8": 1.42, "Hf1–C10": 2.51, "C2–C10": 1.42, "C8–C10": 1.42}, "bader_charge_e": 0.01, "bader_charges_e": {"Hf1": 1.25, "C2": -0.16, "C4": -0.17, "C6": -0.17, "C8": -0.16, "C10": -0.16, "Cl12": -0.71}, "work_function_eV": {"clean": 4.4, "with_it": 4.13}, "d_band_centre_of_the_bonded_atoms_when_clean_eV": 1.41, "largest_move_of_a_slab_atom_Å": 0.4, "wavenumbers_cm-1": "57i 26 38 47 63 81 107 117 190 269 277 282 593 597 777 778 787 825 828 866 872 996 1000 1046 1048 1112 1241 1345 1351 1416 1419 3119 3124 3132 3142 3149", "structure_Å": "Hf1 0.00 0.00 1.46; C2 1.57 -0.69 3.28; H3 2.33 -1.45 3.09; C4 0.25 -0.91 3.75; H5 -0.20 -1.88 3.97; C6 -0.39 0.35 3.87; H7 -1.42 0.52 4.20; C8 0.54 1.36 3.49; H9 0.36 2.43 3.47; C10 1.75 0.71 3.12; H11 2.65 1.21 2.76; Cl12 -3.23 -1.25 1.65; Si(s) -0.05 0.00 -1.10; Hf(s) -2.71 0.00 -0.77; Hf(s) 2.35 1.23 -0.82; Hf(s) -0.59 2.53 -0.40; Hf(s) 1.81 -2.00 -0.44; Si(s) -0.81 -2.15 -0.06; Hf(s) -3.36 -3.14 -0.28"}}, "notes_on_the_results": {"doubts": ["The minimum just after the top lies 0.23 eV below the products apart, so the way back from there is that much higher."]}, "run_times": ["a search for a fragment's poses with the learned potential PET-MAD (60 atoms): 473 s on 16 vCPUs (Intel Xeon).", "a search for a step's saddles with the learned potential PET-MAD (60 atoms): 464 s on 16 vCPUs (AMD EPYC).", "rev-vdW-DF2 search for a saddle and its ends in our DFT code, with the learned potential PET-MAD choosing the steps, 2 runs (60 atoms): 457 to 2,179 s each on 16 vCPUs (AMD EPYC, Intel Xeon).", "rev-vdW-DF2 relaxation of a slab in our DFT code (48 atoms): 69 s on 16 vCPUs (Intel Xeon).", "rev-vdW-DF2 single point on a slab in our DFT code, with a search for lower electronic states, 3 runs (48 to 60 atoms): 46 to 570 s each on 16 vCPUs (AMD EPYC, Intel Xeon).", "r²SCAN+rVV10 single point on a slab in our DFT code, with a search for lower electronic states, 2 runs (48 to 60 atoms): 94 to 116 s each on 16 vCPUs (AMD EPYC).", "optB88-vdW single point on a slab in our DFT code, with a search for lower electronic states, 2 runs (48 to 60 atoms): 36 to 55 s each on 16 vCPUs (AMD EPYC, Intel Xeon).", "RPBE single point on a slab in our DFT code, with a search for lower electronic states, 2 runs (48 to 60 atoms): 33 s each on 16 vCPUs (AMD EPYC).", "searches for saddles and their ends with a learned potential, and not DFT (60 atoms): 35 s on one shared H100.", "rev-vdW-DF2 force constants of an adsorbate by finite differences in our DFT code, 2 runs (60 atoms): 663 to 712 s each on 16 vCPUs (Intel Xeon)."]}